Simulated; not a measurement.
{"formula": "Ca2MnPd3As4", "space_group": "P-4m2", "property": "orbital make-up of the electronic states", "method": {"name": "r²SCAN, with Löwdin's projections of the states", "program": "our DFT code", "known_error": "In our tests on 61 crystals, our DFT code and VASP agreed within 0.05 eV on a centre and 1 point on a share nine times in ten, but another choice of orbitals often changes a share by 10 to 60% of itself, and typically moves a centre by 0.1 eV, or by 0.3 for an early metal's d and 0.7 for a metal's p."}, "notes": ["Our DFT code projects the states on free atoms' orbitals, made orthogonal by Löwdin's method, and our own script averages over energy, so counts and shares are approximate.", "A shell's centre is the mean energy of the middle 80% of its filled states, over all its element's atoms, and its marks are the means around their 10% and 90% points. Its count includes its share of the bonds, so a formally empty shell has one too.", "Energies are from the Fermi level, and states are counted down to −12 eV, or −17 for As 4s and As 4p. A shell may have gaps between its marks, so its centre is a mean and needn't be a level. Weight in a distant band can pull a mark far out, and the centre too.", "Densities of states are of both spins, and are converged to about 5%, except beside narrow peaks and in dips. Those at the Fermi level are averaged over about 0.1 eV, so beside a steep edge they take in its tail.", "The rest of the states lies in shells that aren't named, such as most elements' outer s, or in no orbital, as between the atoms. Most metals' empty p shells aren't projected on, so their neighbours' counts and shares take in part of that weight.", "The empty d shell of Ca is projected on for the shares, and not for the counts.", "The d shell of Ca is wide enough to take in part of the neighbours' states, so its weight at the Fermi level can be too high.", "The remaining notes are on the crystal's structure and ground state.", "A non-collinear magnetic order, of which none was calculated, may be lower.", "r²SCAN can give a metal moments that are too large, or that the real one lacks, and can choose the wrong order."], "caution": "The crystal's structure or ground state is in some doubt; see the notes after the results.", "values": {"filled_shells": {"Mn 3d": {"electrons_per_atom": 5.5, "centre_eV": -3.24, "lower_mark_eV": -4.8, "upper_mark_eV": -1.3}, "Pd 4d": {"electrons_per_atom": 9.3, "centre_eV": -3.5, "lower_mark_eV": -5.3, "upper_mark_eV": -1.6}, "As 4s": {"electrons_per_atom": 1.7, "centre_eV": -11.34, "lower_mark_eV": -12.9, "upper_mark_eV": -4.8}, "As 4p": {"electrons_per_atom": 3.9, "centre_eV": -3.69, "lower_mark_eV": -6.0, "upper_mark_eV": -0.8}}, "states_at_the_fermi_level_per_eV_per_atom": 0.39, "mean_states_per_eV_per_atom_in_ranges_from_the_fermi_level": {"−1.5 to 0 eV": 0.52, "−0.3 to 0 eV": 0.37, "0 to 0.3 eV": 0.37, "0 to 1.5 eV": 0.33}, "shares_at_the_fermi_level_percent": {"As 4p": 43, "Pd 4d": 27, "Mn 3d": 10, "Ca 3d": 8, "As 4s": 4, "the rest": 7}, "states_at_the_fermi_level_per_eV_per_atom_of_its_element": {"Ca 3d": 0.16, "Mn 3d": 0.39, "Pd 4d": 0.35, "As 4s": 0.042, "As 4p": 0.42}}, "structure": {"cell": {"a": 4.202, "c": 10.833}, "sites": [["Ca", "2g", 0, 0.5, 0.2513], ["Mn", "1a", 0, 0, 0], ["Pd", "1b", 0.5, 0.5, 0], ["Pd", "2g", 0, 0.5, 0.6331], ["As", "1c", 0.5, 0.5, 0.5], ["As", "1d", 0, 0, 0.5], ["As", "2g", 0, 0.5, 0.8613]], "relaxed_in": "r²SCAN", "starting_structure": "a calculated one from the Alexandria database"}, "ground_state": {"method": "r²SCAN", "program": "our DFT code", "energy_above_hull_meV_per_atom": 51, "magnetic_order": "antiferromagnetic"}, "notes_on_the_results": {"notes": ["Within 1.5 eV of the Fermi level the density of states, per eV and atom and averaged over about 0.1 eV, is highest (0.74) at −1.30 eV. Within 1.5 eV of the Fermi level it is lowest (0.16) at +0.85 eV.", "The remaining notes are on the crystal's structure and ground state.", "In its magnetic order, a distortion strains the crystal by up to 0.6% and shifts atoms by up to 0.03 Å, which is averaged out in the structure that is given."]}, "run_times": {"this_property": ["Our DFT code, r²SCAN single point with density of states, 2 runs (20 atoms, 225 k-points, 1,296-point k-mesh for the density of states, spin-polarised): 4.5 to 5.4 min each on 16 vCPUs (AMD EPYC).", "Of these, the runs added for the analysis of the shells (methods run: r²SCAN) used 73 vCPU-minutes.", "Of these, the runs added for the analysis of the Fermi level (methods run: r²SCAN) used 86 vCPU-minutes.", "A calculation may also rest on runs that weren't added for it."]}}